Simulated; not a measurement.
{"formula": "InIrSe3", "space_group": "R-3", "property": "band gap", "method": {"name": "HSE06, without phonons or spin–orbit coupling, but for the values that name the coupling", "program": "dft", "known_error": "In our tests on nine compounds of Pd, Pt or Ir without moments, none an oxide, fluoride or chloride, HSE06 missed the measured gap by 0.3 eV on average, either way."}, "notes": ["In our tests on eight semiconductors of Ru or Ir, HSE06's gaps were 0.3 eV wider than measured on average, and r²SCAN's were the nearer in six.", "HSE06's band edges were sought on its k-mesh, at points where the ground state's bands lie at or near their edges, and where its own levels pointed to a narrower gap. So a place that symmetry doesn't fix is usually taken from those bands, and is only rough.", "The change that spin–orbit coupling makes to the gap is from HSE06 made self-consistent with it.", "Coordinates of k are in the reciprocal axes of the conventional cell."], "structure": {"cell": {"a": 6.605, "c": 17.804}, "sites": [["In", "6c", 0, 0, 0.128], ["Ir", "6c", 0, 0, 0.3423], ["Se", "18f", 0.0219, 0.3922, 0.9212]], "relaxed_in": "r²SCAN", "starting_structure": "a calculated one from the Alexandria database"}, "values": {"band_gap_eV": 1.23, "gap_type": "indirect", "valence_top_at": "near k = (0.34, 0.09, 1.08)", "conduction_bottom_at": "near k = (0.16, 0.26, 1.04)", "least_direct_gap_eV": 1.28, "least_direct_gap_at": "near k = (0.2, 0.24, 0.98)", "band_gap_with_spin_orbit_eV": 1.25, "gap_type_with_spin_orbit": "indirect, but nearly direct", "least_direct_gap_with_spin_orbit_eV": 1.27}, "ground_state": {"method": "r²SCAN", "program": "dft", "energy_above_hull_meV_per_atom": 56, "band_gap_eV": 0.73, "band_gap_with_spin_orbit_eV": 0.74, "magnetic_order": "none"}, "notes_on_the_results": {"notes": ["At their nearest, the two edges' k-points lie 0.20 Å⁻¹ apart."]}, "run_times": {"this_property": ["HSE06 single point with band energies, 2 runs (10 atoms, bands at 3 k-points): 12 s (16 k-points) and 54 s (4×4×4 k-mesh) on 16 vCPUs (Intel Xeon).", "HSE06+SOC single point with band energies (10 atoms, 16 k-points, bands at 3 k-points): 2.2 min on 16 vCPUs (Intel Xeon).", "Together these used 53 vCPU-minutes."]}}